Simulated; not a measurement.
{"formula": "BaFe2Se3", "space_group": "Pmc2_1", "property": "sound speeds, the Debye temperature, and rough estimates of the thermal conductivity", "method": {"name": "Christoffel's equation for sound, starting from the crystal as relaxed in RPBE", "program": "dft", "run_in": "RPBE", "by_quantity": ["Debye temperature, longitudinal speed of sound, transverse speed of sound: RPBE, from the elastic constants"], "in_general": "The elastic constants, from strained cells in the ground state's own method, give the speeds and the Debye temperature. Cahill's model gives the conductivity of a glass, and Slack's formula a rough one for the crystal, with no scattering calculated and the anharmonicity guessed from Poisson's ratio. In our test on 51 measured crystals, with r²SCAN's elastic constants, Slack's was typically off by a factor of 2.6, either way. The ground state's own program gives the stresses. Our own scripts fit the elastic constants to them, and apply the published formulas."}, "caution": "Some of these results are doubtful; see the notes after them.", "values": {"longitudinal_sound_speed_of_a_polycrystal_in_km/s": 2.69, "shear_sound_speed_of_a_polycrystal_in_km/s": 1.43, "Debye_mean_of_the_sound_speeds_in_km/s": 1.53, "highest_sound_speed_in_any_direction_in_km/s": 3.6, "lowest_sound_speed_in_any_direction_in_km/s": 1.02, "acoustic_impedance_of_a_polycrystal_in_MRayl": 13.3, "Debye_temperature_from_the_elastic_constants_in_K": 152, "least_lattice_thermal_conductivity_at_300_K_by_Cahill's_model_in_W/(m_K)": 0.34, "lattice_thermal_conductivity_at_300_K_by_Slack's_formula_in_W/(m_K)": 0.3}, "structure": {"cell": {"a": 5.401, "b": 9.344, "c": 12.95}, "sites": [["Ba", "2a", 0, 0.2236, 0], ["Ba", "2b", 0.5, 0.2571, 0.345], ["Fe", "4c", 0.262, 0.1164, 0.67], ["Fe", "4c", 0.2619, 0.4012, 0.7044], ["Se", "2a", 0, 0.0654, 0.2507], ["Se", "2a", 0, 0.2852, 0.5766], ["Se", "2a", 0, 0.4889, 0.336], ["Se", "2b", 0.5, 0.0071, 0.5304], ["Se", "2b", 0.5, 0.2284, 0.8166], ["Se", "2b", 0.5, 0.4165, 0.1112]], "relaxed_in": "RPBE", "starting_structure": "a measured one from the Crystallography Open Database"}, "notes_on_the_results": {"notes": ["Sound, from the elastic constants by the DFT code's RPBE: in a polycrystal 2.69 km/s lengthwise and 1.43 in shear, from a bulk modulus of 22.3 GPa, a shear modulus of 10.2 GPa and a density of 4.94 g/cm³. Its acoustic impedance is 13.3 MRayl.", "The three waves' speeds in km/s are 3.60, 1.79 and 1.02 along a; 3.06, 1.79 and 1.57 along b; 1.96, 1.57 and 1.02 along c. Over all directions they range from 1.02 to 3.60.", "Debye temperature: 152 K, from a mean speed of 1.53 km/s, which is over the single crystal's directions and weights the slowest waves most.", "Cahill's model gives 0.34 W/(m K) at 300 K for the conductivity that its lattice would have as a glass, which is roughly the least that it could have.", "Slack's formula gives 0.33 W/(m K) at 300 K, for 24 atoms in the primitive cell and a Grüneisen parameter of 1.79, which is only guessed from Poisson's ratio, 0.30. No scattering of phonons was calculated. That is under the value for a glass, so one of the two estimates has failed here."]}, "run_times": {"this_calculation": ["RPBE relaxation in a fixed cell for the elastic constants, 7 runs (48 atoms, 54 k-points, spin-polarised): from 3.1 min (4 steps) to 6.3 min (5 steps) on 16 vCPUs, summing to 32 min.", "RPBE single point for the elastic constants (48 atoms, 54 k-points, spin-polarised): 81 s on 16 vCPUs (Intel Xeon).", "Together these used 9.0 vCPU-hours."]}}